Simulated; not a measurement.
{"formula": "Ba3Er4O9", "space_group": "R32", "property": "electric field gradients and quadrupole couplings", "method": {"name": "r²SCAN", "program": "our DFT code", "known_error": "In our tests on 74 crystals, 83 quadrupole couplings of various elements lay typically 10% from the measured ones, and within 25% four times in five, though small ones can be far off."}, "notes": ["The gradients are for atoms at rest. Vzz is the tensor's principal value of largest size. A coupling is the size of eQVzz/h, for the isotope's tabulated quadrupole moment Q (Stone, IAEA, INDC(NDS)-0833, 2021). A site's number counts its element's sites in the structure's order.", "Any hyperfine field from the 4f moments of Er is left out.", "The remaining notes are on the crystal's structure and ground state.", "A measured crystal that otherwise matches it is reported with a distortion to a lower symmetry, which the calculated one lacks.", "Er is calculated as trivalent, with its 4f electrons held in the core, so their moment and levels are left out. Its PAW file is pslibrary's, regenerated with an added f projector that was set by agreement with VASP.", "The gap in r²SCAN is usually too narrow, but the 4f levels that are left out, above all Pr's and Tb's, can really lie inside a wide gap, and make the real one narrower still."], "values": {"sites": {"Ba1": {"Vzz_1e21_V_per_m2": 14.9, "asymmetry": 0.0, "isotope": "137Ba", "quadrupole_coupling_size_MHz": 84.9, "highest_NQR_line_MHz": 42.4}, "Ba2": {"Vzz_1e21_V_per_m2": 12.6, "asymmetry": 0.0, "isotope": "137Ba", "quadrupole_coupling_size_MHz": 71.8, "highest_NQR_line_MHz": 35.9}, "Er1": {"Vzz_1e21_V_per_m2": null}, "Er2": {"Vzz_1e21_V_per_m2": null}, "O1": {"Vzz_1e21_V_per_m2": -2.58, "asymmetry": 0.08, "Vzz_axis": "towards a neighbouring Er", "isotope": "17O", "quadrupole_coupling_size_MHz": 1.6, "highest_NQR_line_MHz": 0.478}, "O2": {"Vzz_1e21_V_per_m2": -2.24, "asymmetry": 0.21, "Vzz_axis": "towards a neighbouring Er", "isotope": "17O", "quadrupole_coupling_size_MHz": 1.39, "highest_NQR_line_MHz": 0.413}}}, "structure": {"cell": {"a": 6.041, "c": 25.128}, "sites": [["Ba", "3a", 0, 0, 0], ["Ba", "6c", 0, 0, 0.4177], ["Er", "6c", 0, 0, 0.1569], ["Er", "6c", 0, 0, 0.2819], ["O", "9d", 0.5569, 0, 0], ["O", "18f", 0.0132, 0.4536, 0.4438]], "relaxed_in": "r²SCAN", "starting_structure": "a measured one from the Crystallography Open Database"}, "ground_state": {"method": "r²SCAN", "program": "our DFT code", "energy_above_hull_meV_per_atom": 11, "magnetic_order_without_4f_moments": "none"}, "notes_on_the_results": {"notes": ["In 10²¹ V/m², Vzz comes out as −13.5 (asymmetry 0.00) at Er1 and −11.0 (asymmetry 0.00) at Er2. That isn't given as a value, since the 4f electrons are frozen as a round shell, which leaves out their own gradient.", "By Löwdin's projections, O1's p orbital along the axis of Vzz holds 1.68 electrons, and the two across it 1.65 each on average; O2's p orbital along the axis of Vzz holds 1.67 electrons, and the two across it 1.66 each on average. These counts move charge from anions to cations, so they compare only between sites with like neighbours, and to about 0.03 electron. In our tests an imbalance of under 0.2 electron followed the gradient poorly.", "The remaining notes are on the crystal's structure and ground state.", "The crystal's relaxation began in space group R3 with 16 atoms in the primitive cell, and ended within 0.03 Å of the higher symmetry of space group R32."]}, "run_times": {"this_property": ["Our DFT code, r²SCAN single point with electric field gradients (16 atoms, 196 k-points): 10 s on 16 vCPUs (AMD EPYC).", "Our DFT code, r²SCAN single point (16 atoms, 196 k-points): 14 s on 16 vCPUs (AMD EPYC).", "Together these used 6.4 vCPU-minutes."]}}